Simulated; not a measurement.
{"what": "One He atom of 15 eV hits bare W(100), along the normal, as an ion from a plasma would", "aimed_at": "point 32 of an evenly scattered sequence", "series": "Other records change one of the energy, the projectile, the angle, the aim and the surface.", "method": "Born–Oppenheimer dynamics on r²SCAN forces from plane-wave PAW DFT in VASP, at a cutoff of 400 eV, with the PAW files W_sv_GW and He_GW, one k-point off Γ, Gaussian smearing of 0.2 eV and no dipole correction. Our script moved the atoms by velocity Verlet, with a varying time step. The slab was relaxed in r²SCAN, to forces of 0.04 eV/Å, and starts at rest, with no thermal or zero-point motion. The He arrives as a neutral atom with 15 eV far from the surface, and stands for an ion that has been neutralised on its way in. The atoms at the slab's back are on weak springs, with friction and a mass of at least 16 daltons, so that they take up the shock as a deep solid would. Atoms over 3.6 Å to the side of the first contact have a weaker friction, which takes up what would have spread sideways, unless the projectile has touched them or they're off their sites. Spin-polarised states are tried as atoms come loose, but only for H and for those with two or more unpaired electrons when free, and not always for fast ones, which can be taken out from 1 Å beyond a bond's length. If a trial's state is lower, and the atom or group that gains the moment is loose, that gets the difference back as motion, having been pulled back by too high a state. Otherwise the difference is lost. Whatever comes clear of the slab is taken out of the cell, and its energy is corrected for the rest of its way by calculating it and the slab apart. The run ends 60 fs after the last atom had 1 eV or was on its way out, or at a limit of time or steps. It goes on for up to 510 fs after the hardest collision while a halogen, or a projectile heavier than He, is driven in and most of the energy is potential, since it may then rebound. If a bond has changed, an atom other than H is over 2 Å from its place, or the slab has gained or lost an atom, it's then relaxed with its back held, which is a sudden quench.", "surface": "The slab was cut from the bulk crystal, with 7 atomic layers. The lowest 2 are held at the bulk's places. The cell is narrower than the usual one, in which the electrons converged too slowly. That should matter little, since He of this energy hardly moves W. For this impact it was thickened by 1.6 Å of its crystal. The cell is W₆₄, over 80 Å², and 11.1 Å thick. Here only 8 atoms count as its back, and the rest are free. In r²SCAN its top layer relaxed into the c(2×2) zigzag, with its atoms 0.28 Å to either side of their ideal places.", "known_errors": "This is one trajectory, and no yield or mean. The first collision changes smoothly with the aim and the energy, but what leaves and what damage stays can change wholly with a shift of a few tenths of an Å, as a real surface's vibrations would bring. The surface is undamaged, where one under a plasma is soon disordered. The electrons stay in their ground state, so an ion's neutralisation energy and any heating of the electrons are left out. Along the part of its path that lies no more than 1 Å outside the slab, Lindhard and Scharff's formula puts the projectile's loss to them at 1.2 eV (8% of its energy), which is only a rough guide for so slow an atom. The usual cells' sizes and frictions were tested with the learned potential NEP89 and a ZBL repulsion, on 780 impacts of Ar at 25 to 75 eV on 13 surfaces, against cells of about 800 to 1,500 atoms, which for the amorphous ones were wider but no deeper. The projectile's fate was the same in 97%, and the energy that it kept differed by a mean 0.4% of the impact's. Where either cell lost an atom off its top, both lost as many in about 70%. The counts of broken bonds differed by 28% of their mean. In r²SCAN this method passed our check against measured scattering and trapping of noble gases on Pt and W, which doesn't test damage or sputtering. For Xe of 4 to 14 eV on Pt(111), the 89 of 96 trajectories that left at the measured angles lost a mean 47% of their energy, against 53% measured at 800 K (Rettner, Barker and Bethune, Phys. Rev. Lett. 67, 2183 (1991), read off a later replot). Their mean error was 11% of the loss, and 34% of its larger changes, of which 94% had the right sign. That met the mark that we had set beforehand. Of He atoms of 8, 15 and 25 eV on W(100), in a narrower cell of 64 atoms with the c(2×2) reconstruction, 0 of 32, 4 of 32, 9 of 32 weren't reflected, which a thin slab and a short run overstate, against 1%, 6%, 20% measured (van Gorkum and Kornelsen, Radiat. Eff. 52, 25 (1980)). That met the mark that we had set beforehand.", "depths": "Depths count down from the host's top, which is the highest atom of its own elements in the slab at rest, outside any loose molecule, and are negative above that. Bonds are judged by distance.", "first_atoms_near_the_line_of_flight_in_r²SCAN": [{"atom": "W", "depth_Å": 0.0, "off_the_line_by_Å": 1.29, "bonded_to": "9 W", "its_shortest_bond_Å": 2.49, "Bader_charge_e": -0.11}, {"atom": "W", "depth_Å": 0.0, "off_the_line_by_Å": 1.64, "bonded_to": "9 W", "its_shortest_bond_Å": 2.49, "Bader_charge_e": -0.11}, {"atom": "W", "depth_Å": 1.5, "off_the_line_by_Å": 1.13, "bonded_to": "13 W", "its_shortest_bond_Å": 2.49, "Bader_charge_e": 0.07}, {"atom": "W", "depth_Å": 3.1, "off_the_line_by_Å": 1.52, "bonded_to": "14 W", "its_shortest_bond_Å": 2.72, "Bader_charge_e": 0.02}], "outcome_in_r²SCAN": "The He is reflected, and keeps 11.54 eV (76.9% of its energy). Nothing else leaves within 125 fs. No bond is left broken or new.", "the_trajectory_in_r²SCAN": {"fs": 125, "steps": 113, "the_projectile's_greatest_depth_Å": 0.6, "its_closest_approaches_Å": {"W": 1.19}, "what_came_clear": [{"what": "He", "through": "the top", "clear_after_fs": 60, "kinetic_energy_far_away_eV": 11.54, "degrees_from_the_normal": 38, "turned_by_degrees": 142, "cost_of_the_rest_of_its_way_when_taken_out_eV": -0.01}], "greatest_kinetic_energy_of_one_of_the_slab's_atoms_eV": {"W": {"in_the_trajectory": 1.17, "from_a_head-on_collision_of_two_free_atoms": 1.25}}, "where_the_energy_is_at_the_end_eV": {"the_motion_of_all_that_left": 11.54, "the_motion_of_all_that_stayed": 1.17, "potential_energy": 1.93, "taken_up_by_friction": 0.44, "lost_by_the_total's_error": -0.08}, "some_steps": {"columns": ["fs", "the projectile's depth, Å", "its kinetic energy, eV", "its nearest atom, Å", "the slab's kinetic energy, eV", "the potential energy, eV"], "rows": [[0.5, -3.27, 14.95, "W 3.52", 0.0, 0.05], [2.9, -2.62, 14.81, "W 2.92", 0.0, 0.19], [5.4, -1.97, 14.46, "W 2.36", 0.0, 0.55], [7.8, -1.32, 13.51, "W 1.85", 0.0, 1.5], [10.5, -0.68, 10.23, "W 1.47", 0.01, 4.79], [13.7, -0.07, 7.47, "W 1.47", 0.12, 7.44], [17.3, 0.46, 4.53, "W 1.34", 0.33, 10.14], [23.1, 0.46, 3.16, "W 1.27", 1.46, 10.52], [32.9, 0.1, 1.3, "W 1.19", 2.36, 11.53], [42.0, -0.58, 8.11, "W 1.49", 2.7, 4.34], [51.0, -2.02, 11.16, "W 2.59", 2.27, 1.69], [59.3, -3.55, 11.52, "W 3.81", 1.78, 1.77], [100.8, null, null, null, 1.13, 2.17]]}}, "the_hardest_collision": {"about": "The step with the greatest force on the projectile, before anything had left. Its potential energy counts from the slab at rest and the projectile far away, and is a single point in each method on r²SCAN's structures. ", "fs": 32.9, "depth_Å": 0.1, "nearest_atom": "W", "distance_Å": 1.19, "r²SCAN_force_eV_per_Å": 40.1, "the_projectile's_kinetic_energy_eV": 1.3, "potential_energy_eV": {"r²SCAN": 11.53, "r²SCAN+rVV10": 11.47, "PBEsol": 11.03, "RPBE": 11.91}, "the_methods'_spread": "0.88 eV, which is 6% of the impact's energy"}, "starting_structure": {"about": "36 atoms at and beneath the first contact, relaxed in r²SCAN. All places are in Cartesian Å, with x and y from the aim, and z from the host's top. The line of flight crosses x = y = 0 at z = 2.00.", "cell": [[0.0, 8.942, 0.0], [-8.942, -4.471, 0.0], [0.0, 0.0, 25.1]], "atoms": ["W 0.67 -1.10 0.00", "W -1.54 0.58 0.00", "W 2.93 0.58 0.00", "W 0.68 3.37 0.00", "W -3.80 -1.09 0.00", "W -1.54 -3.89 0.00", "W 2.94 -3.89 0.00", "W -3.80 3.38 0.00", "W 0.69 0.90 -1.50", "W -1.55 -1.41 -1.50", "W 2.93 -1.41 -1.50", "W -1.55 3.06 -1.50", "W 0.69 -3.57 -1.50", "W -3.78 0.90 -1.50", "W 2.93 3.06 -1.50", "W -3.78 -3.57 -1.50", "W 0.69 -1.36 -3.10", "W -1.54 0.85 -3.10", "W 2.93 0.85 -3.10", "W 0.69 3.11 -3.10", "W -1.54 -3.62 -3.10", "W -3.78 -1.36 -3.10", "W 2.93 -3.62 -3.10", "W -3.78 3.11 -3.10", "W 0.69 0.87 -4.66", "W -1.54 -1.37 -4.66", "W 2.93 -1.37 -4.66", "W -1.54 3.10 -4.66", "W 0.69 -3.60 -4.66", "W -3.78 0.87 -4.66", "W 2.93 3.10 -4.66", "W -3.78 -3.60 -4.66", "W 0.70 -1.37 -6.27", "W -1.54 0.87 -6.27", "W 2.93 0.87 -6.27", "W 0.70 3.10 -6.27"]}, "run_times": ["r²SCAN relaxation in VASP, 3 runs (64 atoms): 2,251 to 3,655 s each on 32 vCPUs (AMD EPYC).", "single points of a free atom or molecule in VASP, in several spin states (r²SCAN) (1 atoms): 33 s on 16 vCPUs (AMD EPYC).", "a leg of a r²SCAN trajectory in VASP (65 atoms): 6,656 s on 32 vCPUs (AMD EPYC).", "single points in VASP (r²SCAN, r²SCAN+rVV10, PBEsol, RPBE), 2 runs (64 to 65 atoms): 1,284 to 1,292 s each on 32 vCPUs (AMD EPYC, Intel Xeon).", "single points of a free atom or molecule in VASP, in several spin states (r²SCAN, r²SCAN+rVV10, PBEsol, RPBE) (1 atoms): 79 s on 16 vCPUs (AMD EPYC).", "r²SCAN single point in VASP, with Bader's charges by critic2 (64 atoms): 726 s on 32 vCPUs (Intel Xeon)."]}